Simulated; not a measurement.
{"material": "Cd(0001) on NiGe(011) (MnP structure)", "family": "metal films on silicides and a germanide", "design": {"metal": "Cd(0001)", "substrate": "NiGe(011)"}, "interface": "Cd(0001) on NiGe(011) (MnP structure)", "metal_structure": "hcp", "model": "A clean film on a clean face, at 0 K. It is strained to a common cell with at least six of its atoms to a layer, and never to a smaller one or a multiple of that, even where the two lattices match, so it usually meets the face at many different sites. The work of adhesion is the work to part them, or twice the metal's surface energy if that is less. The contact angle follows from it by the Young–Dupré equation.", "method": "r²SCAN+rVV10 with PAW at 450 eV, in the DFT code. The learned potential PET-MAD searched for the face's reconstruction and the film's placing, and DFT relaxed the lowest that it found, with the ceramic's lower half held and the film's outer layers rigid. There is no dipole correction. Each material's crystal and surface energy, and an insulator's band edges, were calculated once beforehand, and aren't among this design's timed runs.", "check_against_measurements": {"summary": "No measurement of wetting was found for these crystals, so the values are unchecked. On insulating oxides and halides, the same method's changes were 0.73 J/m² off, against 0.84 for predicting none.", "properties": {}}, "work_of_adhesion_J_per_m2": 0.92, "work_to_part_J_per_m2": 1.38, "work_to_part_before_sides_relax_J_per_m2": 1.89, "work_to_part_by_PET_MAD_J_per_m2": 1.07, "given_back_as_sides_relax_J_per_m2": {"film": 0.46, "ceramic": 0.05}, "contact_angle_degrees": 0, "metal_surface_energy_J_per_m2": 0.46, "ceramic_surface_energy_mean_of_both_faces_J_per_m2": 1.6, "first_layer_above_highest_ceramic_atom_angstrom": 2.02, "first_layer_to_nearest_ceramic_atom": {"Cd–Ge": {"least_angstrom": 2.72, "mean_angstrom": 2.91, "film_atoms": 14, "film_atoms_near_the_least": 12, "near_means_within_angstrom": 0.35}, "Cd–Ni": {"least_angstrom": 2.72, "mean_angstrom": 3.37, "film_atoms": 14, "film_atoms_near_the_least": 7, "near_means_within_angstrom": 0.35}}, "in_the_top_angstrom_of_a_cell_of_the_bare_face": "2 Ge and 2 Ni", "area_angstrom2": 106.9, "film_principal_strains": [0.0308, -0.0293], "angle_as_laid_between_film_shortest_in_plane_bond_and_face_shortest_repeat_degrees": 28.5, "k_mesh": [5, 2, 1], "crystals": ["NiGe is indexed in Pnma, with a = 5.301 Å, b = 3.433 Å, c = 5.782 Å, as DFT relaxed it. It started from the Crystallography Open Database's entry 9008935, which PET-MAD relaxed first."], "structure_relaxed_by_PET_MAD": {"cell_angstrom": [[5.301, 0.0, 0.0], [0.0, 20.173, 0.0], [0.0, 0.0, 29.535]], "elements": ["Ge", "Ge", "Ge", "Ge", "Ge", "Ge", "Ni", "Ni", "Ni", "Ni", "Ni", "Ni", "Ni", "Ni", "Ni", "Ni", "Ni", "Ni", "Ge", "Ge", "Ge", "Ge", "Ge", "Ge", "Ge", "Ge", "Ge", "Ge", "Ge", "Ge", "Ni", "Ni", "Ni", "Ni", "Ni", "Ni", "Ni", "Ni", "Ni", "Ni", "Ni", "Ni", "Ge", "Ge", "Ge", "Ge", "Ge", "Ge", "Ge", "Ge", "Ge", "Ge", "Ge", "Ge", "Ni", "Ni", "Ni", "Ni", "Ni", "Ni", "Ni", "Ni", "Ni", "Ni", "Ni", "Ni", "Ge", "Ge", "Ge", "Ge", "Ge", "Ge", "Cd", "Cd", "Cd", "Cd", "Cd", "Cd", "Cd", "Cd", "Cd", "Cd", "Cd", "Cd", "Cd", "Cd", "Cd", "Cd", "Cd", "Cd", "Cd", "Cd", "Cd", "Cd", "Cd", "Cd", "Cd", "Cd", "Cd", "Cd", "Cd", "Cd", "Cd", "Cd", "Cd", "Cd", "Cd", "Cd", "Cd", "Cd", "Cd", "Cd", "Cd", "Cd", "Cd", "Cd", "Cd", "Cd", "Cd", "Cd", "Cd", "Cd", "Cd", "Cd", "Cd", "Cd", "Cd", "Cd"], "positions_angstrom": [[4.358, 6.198, 5.501], [4.358, 12.922, 5.501], [4.358, 19.646, 5.501], [3.594, 2.836, 5.5], [3.594, 9.56, 5.5], [3.594, 16.284, 5.5], [5.272, 1.479, 6.398], [5.272, 8.204, 6.398], [5.272, 14.928, 6.398], [2.68, 4.841, 6.398], [2.68, 11.566, 6.398], [2.68, 18.29, 6.398], [5.226, 4.187, 6.594], [5.226, 10.911, 6.594], [5.226, 17.635, 6.594], [2.724, 0.824, 6.593], [2.724, 7.549, 6.593], [2.724, 14.273, 6.593], [1.0, 6.178, 7.316], [1.0, 12.902, 7.316], [1.0, 19.626, 7.316], [1.65, 2.815, 7.316], [1.65, 9.54, 7.316], [1.65, 16.264, 7.316], [4.265, 1.02, 8.42], [4.265, 7.744, 8.42], [4.265, 14.469, 8.42], [3.685, 4.382, 8.421], [3.685, 11.106, 8.421], [3.685, 17.831, 8.421], [0.029, 2.991, 9.187], [0.029, 9.715, 9.187], [0.029, 16.44, 9.187], [2.622, 6.353, 9.187], [2.622, 13.078, 9.187], [2.622, 19.802, 9.187], [5.283, 5.809, 9.513], [5.282, 12.544, 9.528], [5.271, 19.292, 9.538], [2.676, 2.463, 9.516], [2.662, 9.173, 9.512], [2.678, 15.921, 9.538], [1.09, 1.046, 10.387], [1.028, 7.758, 10.338], [1.059, 14.492, 10.33], [1.592, 4.397, 10.368], [1.61, 11.124, 10.34], [1.568, 17.862, 10.348], [4.265, 2.693, 11.373], [4.287, 9.408, 11.333], [4.297, 16.114, 11.373], [3.653, 6.049, 11.329], [3.654, 12.751, 11.356], [3.66, 19.499, 11.385], [0.039, 4.679, 12.198], [0.057, 11.383, 12.153], [0.024, 18.09, 12.245], [2.633, 1.304, 12.324], [2.578, 8.038, 12.13], [2.606, 14.725, 12.179], [-0.009, 0.699, 12.415], [-0.054, 7.429, 12.427], [-0.008, 14.108, 12.368], [2.667, 4.094, 12.449], [2.68, 10.756, 12.414], [2.654, 17.477, 12.359], [0.962, 2.721, 13.293], [0.973, 9.422, 13.267], [0.994, 16.096, 13.269], [1.635, 6.097, 13.316], [1.668, 12.751, 13.288], [1.646, 19.467, 13.285], [9.214, 20.281, 14.78], [6.316, 21.608, 15.916], [8.858, 23.136, 14.768], [6.087, 24.452, 15.957], [9.498, 26.008, 14.478], [7.238, 27.141, 16.086], [9.02, 28.899, 14.519], [6.246, 29.999, 15.95], [9.297, 31.783, 14.666], [6.36, 33.069, 15.953], [9.147, 34.678, 14.7], [6.655, 36.017, 15.959], [9.321, 37.581, 14.763], [6.549, 18.747, 15.974], [6.226, 20.131, 18.628], [8.886, 21.579, 17.941], [6.202, 23.001, 18.67], [8.777, 24.49, 17.653], [6.064, 25.853, 18.61], [8.792, 27.31, 18.607], [6.072, 28.744, 18.601], [8.921, 30.103, 17.481], [6.563, 31.586, 18.578], [9.192, 33.006, 18.058], [6.516, 34.505, 18.582], [9.131, 35.919, 17.728], [6.271, 37.396, 18.63], [8.947, 18.659, 18.042], [9.625, 20.09, 21.249], [6.975, 21.531, 21.249], [9.625, 22.972, 21.249], [6.975, 24.413, 21.249], [9.625, 25.854, 21.249], [6.975, 27.295, 21.249], [9.625, 28.736, 21.249], [6.975, 30.177, 21.249], [9.625, 31.618, 21.249], [6.975, 33.058, 21.249], [9.625, 34.5, 21.249], [6.975, 35.94, 21.249], [9.625, 37.381, 21.249], [6.975, 18.649, 21.249], [6.091, 20.09, 24.035], [8.742, 21.531, 24.035], [6.091, 22.972, 24.035], [8.742, 24.413, 24.035], [6.091, 25.854, 24.035], [8.742, 27.295, 24.035], [6.091, 28.736, 24.035], [8.742, 30.177, 24.035], [6.091, 31.618, 24.035], [8.742, 33.058, 24.035], [6.091, 34.5, 24.035], [8.742, 35.94, 24.035], [6.091, 37.381, 24.035], [8.742, 18.649, 24.035]]}, "structure_relaxed_by_DFT": {"cell_angstrom": [[5.301, 0.0, 0.0], [0.0, 20.173, 0.0], [0.0, 0.0, 29.535]], "elements": ["Ge", "Ge", "Ge", "Ge", "Ge", "Ge", "Ni", "Ni", "Ni", "Ni", "Ni", "Ni", "Ni", "Ni", "Ni", "Ni", "Ni", "Ni", "Ge", "Ge", "Ge", "Ge", "Ge", "Ge", "Ge", "Ge", "Ge", "Ge", "Ge", "Ge", "Ni", "Ni", "Ni", "Ni", "Ni", "Ni", "Ni", "Ni", "Ni", "Ni", "Ni", "Ni", "Ge", "Ge", "Ge", "Ge", "Ge", "Ge", "Ge", "Ge", "Ge", "Ge", "Ge", "Ge", "Ni", "Ni", "Ni", "Ni", "Ni", "Ni", "Ni", "Ni", "Ni", "Ni", "Ni", "Ni", "Ge", "Ge", "Ge", "Ge", "Ge", "Ge", "Cd", "Cd", "Cd", "Cd", "Cd", "Cd", "Cd", "Cd", "Cd", "Cd", "Cd", "Cd", "Cd", "Cd", "Cd", "Cd", "Cd", "Cd", "Cd", "Cd", "Cd", "Cd", "Cd", "Cd", "Cd", "Cd", "Cd", "Cd", "Cd", "Cd", "Cd", "Cd", "Cd", "Cd", "Cd", "Cd", "Cd", "Cd", "Cd", "Cd", "Cd", "Cd", "Cd", "Cd", "Cd", "Cd", "Cd", "Cd", "Cd", "Cd", "Cd", "Cd", "Cd", "Cd", "Cd", "Cd"], "positions_angstrom": [[4.358, 6.198, 5.501], [4.358, 12.922, 5.501], [4.358, 19.646, 5.501], [3.594, 2.836, 5.5], [3.594, 9.56, 5.5], [3.594, 16.284, 5.5], [5.272, 1.479, 6.398], [5.272, 8.204, 6.398], [5.272, 14.928, 6.398], [2.68, 4.841, 6.398], [2.68, 11.566, 6.398], [2.68, 18.29, 6.398], [5.226, 4.187, 6.594], [5.226, 10.911, 6.594], [5.226, 17.635, 6.594], [2.724, 0.824, 6.593], [2.724, 7.549, 6.593], [2.724, 14.273, 6.593], [1.0, 6.178, 7.316], [1.0, 12.902, 7.316], [1.0, 19.626, 7.316], [1.65, 2.815, 7.316], [1.65, 9.54, 7.316], [1.65, 16.264, 7.316], [4.265, 1.02, 8.42], [4.265, 7.744, 8.42], [4.265, 14.469, 8.42], [3.685, 4.382, 8.421], [3.685, 11.106, 8.421], [3.685, 17.831, 8.421], [0.029, 2.991, 9.187], [0.029, 9.715, 9.187], [0.029, 16.44, 9.187], [2.622, 6.353, 9.187], [2.622, 13.078, 9.187], [2.622, 19.802, 9.187], [5.282, 5.793, 9.505], [5.28, 12.524, 9.511], [5.268, 19.266, 9.52], [2.671, 2.438, 9.503], [2.662, 9.158, 9.505], [2.678, 15.898, 9.526], [1.07, 1.033, 10.373], [1.02, 7.75, 10.33], [1.044, 14.483, 10.321], [1.606, 4.388, 10.356], [1.616, 11.118, 10.331], [1.582, 17.852, 10.329], [4.269, 2.668, 11.364], [4.295, 9.391, 11.335], [4.303, 16.096, 11.373], [3.643, 6.033, 11.328], [3.652, 12.732, 11.356], [3.651, 19.482, 11.383], [0.024, 4.652, 12.182], [0.059, 11.363, 12.151], [0.018, 18.071, 12.223], [2.63, 1.281, 12.299], [2.582, 8.013, 12.125], [2.607, 14.708, 12.163], [-0.017, 0.685, 12.416], [-0.064, 7.408, 12.415], [-0.012, 14.088, 12.37], [2.674, 4.077, 12.438], [2.688, 10.731, 12.399], [2.649, 17.457, 12.352], [0.961, 2.705, 13.279], [0.977, 9.396, 13.251], [0.984, 16.08, 13.263], [1.623, 6.066, 13.291], [1.682, 12.736, 13.279], [1.644, 19.447, 13.27], [9.224, 20.281, 14.795], [6.398, 21.599, 15.904], [8.855, 23.123, 14.753], [6.078, 24.463, 15.949], [9.474, 25.986, 14.46], [7.225, 27.16, 16.095], [9.01, 28.882, 14.515], [6.242, 30.052, 15.931], [9.296, 31.768, 14.656], [6.316, 33.084, 15.955], [9.138, 34.667, 14.708], [6.676, 36.01, 15.958], [9.274, 37.578, 14.769], [6.491, 18.726, 15.965], [6.309, 20.141, 18.593], [9.016, 21.595, 17.879], [6.34, 23.002, 18.619], [8.84, 24.518, 17.652], [6.139, 25.853, 18.588], [8.848, 27.337, 18.574], [6.126, 28.753, 18.555], [8.94, 30.109, 17.443], [6.572, 31.589, 18.533], [9.189, 32.993, 18.158], [6.505, 34.515, 18.548], [9.148, 35.906, 17.7], [6.286, 37.407, 18.588], [8.957, 18.661, 18.098], [9.626, 20.096, 21.172], [6.975, 21.537, 21.172], [9.626, 22.978, 21.172], [6.975, 24.419, 21.172], [9.626, 25.86, 21.172], [6.975, 27.301, 21.172], [9.626, 28.742, 21.172], [6.975, 30.182, 21.172], [9.626, 31.623, 21.172], [6.975, 33.064, 21.172], [9.626, 34.505, 21.172], [6.975, 35.946, 21.172], [9.626, 37.387, 21.172], [6.975, 18.655, 21.172], [6.092, 20.096, 23.958], [8.742, 21.537, 23.958], [6.092, 22.978, 23.958], [8.742, 24.419, 23.958], [6.092, 25.86, 23.958], [8.742, 27.301, 23.958], [6.092, 28.742, 23.958], [8.742, 30.182, 23.958], [6.092, 31.623, 23.958], [8.742, 33.064, 23.958], [6.092, 34.505, 23.958], [8.742, 35.946, 23.958], [6.092, 37.387, 23.958], [8.742, 18.655, 23.958]]}, "work_of_adhesion_is_capped": "The calculated work to part is larger than the metal's own work of cohesion, so the work of adhesion is the latter. The work to part is the interface's, and a margin of under about 0.1 J/m² doesn't settle which would break first.", "run_times": ["search of a film's placings with PET-MAD (128 atoms): 197 s on 16 vCPUs (AMD EPYC).", "r²SCAN+rVV10 relaxation of a slab, 5 runs (56 to 128 atoms): 98 to 1,573 s each on 16 vCPUs (AMD EPYC, Intel Xeon)."]}